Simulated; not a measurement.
{"formula": "BaCu2InSe4", "space_group": "I-42m", "property": "plasma frequency and Fermi velocity", "method": {"name": "r²SCAN+rVV10", "program": "The DFT code and BoltzTraP2 26.3.1", "known_error": "In our tests on 28 metals, its plasma frequencies missed the measured ones by 13% in the median and were mostly too high, most of all in the magnets Fe and FeSn, at 1.7 and 2.6 times the measured."}, "notes": ["BoltzTraP2 interpolated the bands from 102 irreducible k-points. The sums over the Fermi surface are at 300 K, without spin–orbit coupling. The plasma frequency is Drude's, unscreened. All electrons are taken to have one mean free path λ, which isn't calculated. Correlations that make electrons heavier are left out."], "structure": {"cell": {"a": 6.855, "c": 8.478}, "sites": [["Ba", "2a", 0, 0, 0], ["Cu", "4d", 0, 0.5, 0.25], ["In", "2b", 0, 0, 0.5], ["Se", "8i", 0.2111, 0.2111, 0.3115]], "relaxed_in": "r²SCAN+rVV10", "starting_structure": "a calculated one from the Alexandria database"}, "values": {"plasma_frequency_eV": 2.03, "rms_fermi_velocity_1e5_m_per_s": 2.69, "resistivity_times_mean_free_path_1e-16_ohm_m2": 36.6, "lowest_plasma_frequency_eV": 1.12, "highest_plasma_frequency_eV": 2.36, "resistivity_times_mean_free_path_along_best_axis_1e-16_ohm_m2": 27.8, "resistivity_times_mean_free_path_along_worst_axis_1e-16_ohm_m2": 97.8}, "ground_state": {"method": "r²SCAN+rVV10", "program": "dft", "energy_above_hull_meV_per_atom": 84, "magnetic_order": "none"}, "notes_on_the_results": {"notes": ["The plasma frequency is 2.36 eV in the ab plane and 1.12 along c, with a root mean square of 2.03. On their own k-mesh, these sums have 0.54 states per eV and atom at the Fermi level.", "The resistivity times λ is 27.8 × 10⁻¹⁶ Ω m² in the ab plane and 97.8 along c, with a harmonic mean of 36.6."]}, "run_times": {"this_property": ["r²SCAN+rVV10 single point with band energies (8 atoms, 6×6×6 k-mesh, bands at 40 k-points): 30 s on 4 vCPUs (AMD EPYC).", "r²SCAN+rVV10 single point with band energies, 2 runs (8 atoms, 6×6×6 k-mesh): 16 s (bands at 102 k-points) and 27 s (bands at 320 k-points) on 16 vCPUs (AMD EPYC).", "BoltzTraP2, band interpolation and Boltzmann transport, 2 runs (8 atoms, 2 bands): 2 s (40 irreducible k-points) and 2 s (102 irreducible k-points) on 4 vCPUs (Intel Xeon).", "Together these used 14 vCPU-minutes."]}}